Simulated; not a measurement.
{"formula": "TlFeIrO6", "space_group": "P312", "property": "effective masses", "method": {"name": "r²SCAN+U without spin–orbit coupling or phonons, as the bare bands' conductivity masses, averaged over each edge's carriers at 300 K", "program": "The DFT code and BoltzTraP2 26.3.1", "known_error": "We have no test on magnets, whose masses depend strongly on the functional and the U."}, "notes": ["A carrier's mass is the harmonic mean over directions.", "The distance to the next band is the least at one k-point, among the states within 0.1 eV of the edge.", "The masses are averaged over magnetic domains.", "The moments are held in their order, which a real crystal may have lost at 300 K. Another order, even of nearly the same energy, can halve or double a heavy mass.", "The magnetic cell is 4 times as large as the crystal's primitive cell. That folds the bands, so the next band can be the same one, brought from another wavevector.", "These masses can depend strongly on the U, and with the same U two codes differed by a quarter in one of our tests. Real carriers in such a crystal may hop as small polarons, which are left out.", "The remaining notes are on the crystal's structure and ground state.", "The ground state's band edges weren't searched for again with spin–orbit coupling, so its gap with that may be too wide. The ground state's two gaps alone don't show whether spin–orbit coupling has inverted the bands.", "The magnetic orders were compared without spin–orbit coupling, which is strong on Ir, and can change which is lowest.", "r²SCAN+U can choose the wrong magnetic order, or give one to a crystal that really has none."], "caution": "Some of these results are doubtful; see the notes after them.", "structure": {"cell": {"a": 5.178, "c": 4.669}, "sites": [["Tl", "1a", 0, 0, 0], ["Fe", "1d", "1/3", "2/3", 0.5], ["Ir", "1f", "2/3", "1/3", 0.5], ["O", "6l", 0.3701, 0.0095, 0.7258]], "relaxed_in": "r²SCAN+U (U = 2.5 eV on Fe)", "starting_structure": "a calculated one from the Alexandria database"}, "values": {"electron_mass_mₑ": 1.8, "electron_masses_by_direction_mₑ": {"in the ab plane": 1.5, "along c": 2.9}, "electron_density_of_states_mass_mₑ": 1.9, "effective_density_of_conduction_states_at_300_K_per_cm3": 6.4e+19, "distance_to_the_next_conduction_band_of_its_spin_eV": 0.23, "hole_mass_mₑ": 2.5, "hole_masses_by_direction_mₑ": {"in the ab plane": 3.2, "along c": 1.8}, "hole_density_of_states_mass_mₑ": 2.2, "effective_density_of_valence_states_at_300_K_per_cm3": 8.3e+19, "distance_to_the_next_valence_band_of_its_spin_eV": 0.09}, "ground_state": {"method": "r²SCAN+U", "program": "dft", "energy_above_hull_meV_per_atom": 64, "magnetic_order": "antiferromagnetic"}, "notes_on_the_results": {"notes": ["Spin–orbit coupling, which is left out, takes much of r²SCAN+U's gap, so the real masses may be far from these, and even several times lighter.", "The gap of these bands, 0.17 eV, is well under HSE06's, 1.01, but HSE06 can overstate the gaps of such compounds, so either may be the nearer.", "The real crystal may be a metal, without these band edges.", "The remaining notes are on the crystal's structure and ground state.", "In its magnetic order, a distortion shifts atoms by up to 0.02 Å, which is averaged out in the structure that is given.", "The crystal has moments on Ir, which has no U, and in our tests on such compounds so narrow a gap in r²SCAN+U was typically a seventh of HSE06's."]}, "run_times": {"this_property": ["r²SCAN+U single point with band energies, 5 runs (36 atoms, 384 k-points, spin-polarised): from 4.7 min (bands at 320 k-points) to 11 min (bands at 247 k-points) on 16 vCPUs, summing to 37 min.", "BoltzTraP2, band interpolation and Boltzmann transport (36 atoms, 14 bands, 422 irreducible k-points): 11 s on 4 vCPUs (Intel Xeon).", "Together these used 10 vCPU-hours."]}}